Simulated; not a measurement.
{"formula": "YFeSi2", "space_group": "P2_1/m", "property": "relaxed structure and formation energy", "method": {"name": "r²SCAN", "program": "dft", "known_error": "On magnetic metals in our tests, it missed measured formation enthalpies by 0.08 eV per atom and volumes by 2% on average. Its competing phases and elements may have used any of our builds. Put on one zero, their energies agreed within 0.13 meV per atom in nine of ten, but about one magnetic run in fifty ended in another state."}, "notes": ["A learned potential took the relaxation's first steps, and DFT finished it. No distortion of lower symmetry was looked for, except any that an order of spins or orbitals brings, so the crystal may be unstable against one.", "The hull is built from a list of measured and predicted phases of these elements, in the same method. Most of those were relaxed by a learned potential and then loosely by DFT, which in a few left the potential's cell as it was.", "In our tests the cohesive energies of 22 transition metals missed by 0.4 eV per atom on average, and a compound carries its elements' errors in proportion.", "The states at the Fermi level are averaged over about 0.1 eV.", "A label such as Si1 counts that element's sites, in the structure's order.", "The formation energy is relative to hcp Y (ferromagnetic in r²SCAN, unlike the real metal; the moments lower that metal by about 40 meV per Y atom), ferromagnetic bcc Fe and diamond Si.", "r²SCAN puts the magnetic metals Cr, Fe and Co too low in energy beside many of their compounds, so one that has been made can seem unstable, most of all where that element is among its competing phases. In our tests, the formation energies of CoSb, Co₂P, Zr₂Co, HfCo₂, FeGe, FeSi and Cr₃Si lay about 0.1 to 0.2 eV per atom above measured ones, but those of Pt's alloys with Cr or Fe (CrPt₃, FePt, FePt₃ and Fe₃Pt) lay about as far below.", "r²SCAN can give a metal moments that are too large, or that the real one lacks, and can choose the wrong order."], "caution": "Some of these results are doubtful; see the notes after them.", "values": {"formation_energy_eV_per_atom": -0.625, "energy_above_hull_meV_per_atom": 0, "cohesive_energy_eV_per_atom": 5.16, "band_gap_eV": 0.0, "states_at_fermi_level_per_eV_per_atom": 0.37, "unenhanced_sommerfeld_coefficient_mJ_per_K2_per_mol_of_atoms": 0.87, "density_g_per_cm3": 5.15, "volume_Å3_per_atom": 16.21, "magnetic_order": "antiferromagnetic", "kind_of_order_is_decided_in_this_method": true, "net_moment_μB_per_formula_unit": 0.0, "dimensions_of_bonding": 3, "is_polar": false, "nearest_neighbours_Å": {"Fe–Si": 2.23, "Y–Si": 2.88}, "neighbours": {"Y": "9 Si at 2.88 to 3.22 Å and 3 Fe (2 at 3.05 and 1 at 3.14 Å) [1 more Si at 3.43 Å]", "Fe": "5 Si at 2.23 to 2.32 Å, 2 Fe at 2.94 Å and 3 Y (2 at 3.05 and 1 at 3.14 Å)", "Si1": "1 Fe at 2.26 Å, 2 Si at 2.49 Å and 6 Y at 2.98 to 3.22 Å", "Si2": "4 Fe (1 at 2.23, 2 at 2.28 and 1 at 2.32 Å), 2 Si at 2.47 Å and 3 Y (1 at 2.88 and 2 at 2.98 Å) [1 more Y at 3.43 Å]"}, "shortest_distances_of_other_pairs_Å": {"Y–Y": 3.75}, "lowest_mixture_of_other_formulas": [{"formula": "YFe2Si2", "space_group": "I4/mmm", "share_of_atoms": 0.417, "formation_energy_eV_per_atom": -0.578, "structure_is_from": "the Materials Project"}, {"formula": "YSi", "space_group": "Cmcm", "share_of_atoms": 0.333, "formation_energy_eV_per_atom": -0.9, "structure_is_from": "the Materials Project"}, {"formula": "FeSi2", "space_group": "Cmce", "share_of_atoms": 0.25, "formation_energy_eV_per_atom": -0.284, "structure_is_from": "the Materials Project"}], "energy_above_that_mixture_meV_per_atom": -13}, "structure": {"cell": {"a": 4.258, "b": 3.951, "c": 7.924, "beta": 103.4}, "sites": [["Y", "2e", 0.1045, 0.25, 0.207], ["Fe", "2e", 0.3849, 0.25, 0.6095], ["Si", "2e", 0.4562, 0.25, 0.9017], ["Si", "2e", 0.8291, 0.25, 0.506]], "relaxed_in": "r²SCAN", "before_relaxation": {"source": "a guess, made by putting other elements into a known structure and scaling its cell", "space_group": "Cmcm", "cell": {"a": 4.053, "b": 16.593, "c": 3.996}, "sites": [["Y", "4c", 0, 0.106, 0.25], ["Fe", "4c", 0, 0.3219, 0.25], ["Si", "4c", 0, 0.4594, 0.25], ["Si", "4c", 0, 0.7501, 0.25]]}}, "notes_on_the_results": {"notes": ["The crystal's relaxation began in space group Cmcm with 8 atoms in the primitive cell, and didn't keep that symmetry.", "Learned potentials relaxed some other structures of this formula and put them higher, and DFT didn't calculate them, so one may still be lower. The nearest is in space group Cmcm, and is estimated to lie about 45 meV per atom higher.", "The relaxed crystal is itself among the listed phases, one built by analogy with a form of TbFeSi₂.", "Against the structure on which the magnetic orders were first compared, the lowest one's relaxation strains the crystal by up to 1.9% and shifts atoms by up to 0.34 Å."]}, "run_times": {"relaxation_and_ground_state": ["The learned potential PET-OMat, first guess at the structure, which DFT may not use (8 atoms): 14 s on 4 vCPUs (AMD EPYC).", "r²SCAN single point, 16 runs (8 atoms): from 14 s (480 k-points, spin-polarised, light settings) to 53 s (320 k-points, spin-polarised, light settings) on 4 vCPUs, summing to 7.1 min.", "r²SCAN single point, 24 runs (spin-polarised): from 8 s (16 atoms, 168 k-points, light settings) to 39 s (32 atoms, 120 k-points, light settings) on 16 vCPUs, summing to 7.5 min.", "r²SCAN relaxation, 12 runs: from 8 s (8 atoms, 270 k-points, 7 steps) to 66 s (16 atoms, 150 k-points, spin-polarised, 11 steps) on 16 vCPUs, summing to 7.5 min.", "r²SCAN single point with band energies (16 atoms, 350 k-points, bands at 255 k-points, spin-polarised): 39 s on 16 vCPUs (AMD EPYC).", "Together these used 4.7 vCPU-hours."]}}